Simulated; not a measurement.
{"formula": "CoSn2F11", "space_group": "Ibam", "property": "Bader charges", "method": {"name": "r²SCAN+U (U = 2.3 eV on Co), with Bader's analysis of the density", "program": "our DFT code", "known_error": "In our tests on over 100 crystals, our DFT code's and VASP's mean charges of an element differed by 0.01 e in the median, and by about 0.3 e at most, in perchlorates, where our DFT code's match a calculation with all the electrons."}, "notes": ["Sites are numbered by element in the order of the structure's list, and are given only where an element's atoms differ by 0.05 e or more.", "A Bader charge is not an oxidation state: in a salt it's usually smaller, and in an alloy it also counts how the atoms share the space.", "Our own script averages the atoms' charges, and gives any maximum of the density on a bond between two like atoms of a non-metal or metalloid to those atoms.", "The values leave out spin–orbit coupling.", "The remaining notes are on the crystal's structure and ground state.", "In our tests on five chlorides and bromides, the gap in r²SCAN with a U was up to 1.5 eV too narrow. We have tested no fluoride, whose gap may be several eV too narrow.", "r²SCAN+U can choose the wrong magnetic order, or give one to a crystal that really has none."], "structure": {"cell": {"a": 7.715, "b": 9.547, "c": 9.968}, "sites": [["Co", "4a", 0, 0, 0.25], ["Sn", "8j", 0.1189, 0.3081, 0], ["F", "4d", 0.5, 0, 0], ["F", "8j", 0.1396, 0.7166, 0], ["F", "16k", 0.079, 0.1322, 0.1287], ["F", "16k", 0.2166, 0.3889, 0.1604]], "relaxed_in": "r²SCAN+U (U = 2.3 eV on Co)", "starting_structure": "a calculated one from the Alexandria database"}, "values": {"mean_charges_e": {"Co": 2.05, "Sn": 2.89, "F": -0.71}, "charges_of_unlike_sites_e": {"F1": -0.75, "F2": -0.74, "F3": -0.69, "F4": -0.71}, "mean_basin_volumes_Å3": {"Co": 8.0, "Sn": 9.4, "F": 14.1}}, "ground_state": {"method": "r²SCAN+U", "program": "our DFT code", "energy_above_hull_meV_per_atom": 118, "magnetic_order": "antiferromagnetic"}, "run_times": {"this_property": ["Our DFT code, r²SCAN+U single point with Bader charges (28 atoms, 96 k-points, spin-polarised): 72 s on 16 vCPUs (AMD EPYC)."]}}